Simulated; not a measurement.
{"formula": "Sr8In2Sn", "space_group": "C2/m", "property": "Bader charges", "method": {"name": "r²SCAN, with Bader's analysis of the density", "program": "our DFT code", "known_error": "In our tests on over 100 crystals, our DFT code's and VASP's mean charges of an element differed by 0.01 e in the median, and by about 0.3 e at most, in perchlorates, where our DFT code's match a calculation with all the electrons."}, "notes": ["Sites are numbered by element in the order of the structure's list, and are given only where an element's atoms differ by 0.05 e or more.", "A Bader charge is not an oxidation state: in a salt it's usually smaller, and in an alloy it also counts how the atoms share the space.", "Our own script averages the atoms' charges, and gives any maximum of the density on a bond between two like atoms of a non-metal or metalloid to those atoms.", "Electrons between the atoms, as in an electride, count as an atom's unless the density has a maximum there.", "The values leave out spin–orbit coupling."], "caution": "The crystal's structure or ground state is in some doubt; see the notes after the results.", "structure": {"cell": {"a": 20.481, "b": 5.784, "c": 8.1, "beta": 109.66}, "sites": [["Sr", "4i", 0.0967, 0, 0.4424], ["Sr", "4i", 0.1657, 0, 0.9581], ["Sr", "4i", 0.2948, 0, 0.6936], ["Sr", "4i", 0.4727, 0, 0.2122], ["In", "4i", 0.3201, 0, 0.3027], ["Sn", "2a", 0, 0, 0]], "relaxed_in": "r²SCAN", "starting_structure": "a calculated one from the Alexandria database"}, "values": {"mean_charges_e": {"Sr": 1.1, "In": -2.95, "Sn": -2.9}, "charges_of_unlike_sites_e": {"Sr1": 0.97, "Sr2": 1.18, "Sr3": 1.08, "Sr4": 1.15}, "mean_basin_volumes_Å3": {"Sr": 28.3, "In": 74.7, "Sn": 76.2}}, "ground_state": {"method": "r²SCAN", "program": "our DFT code", "energy_above_hull_meV_per_atom": 28, "magnetic_order": "ferromagnetic"}, "notes_on_the_results": {"notes": ["The remaining notes are on the crystal's structure and ground state.", "DFT often gives a metal weak moments that the real one lacks, so this one's may not be real."]}, "run_times": {"this_property": ["Our DFT code, r²SCAN single point with Bader charges (11 atoms, 200 k-points, spin-polarised): 80 s on 16 vCPUs (AMD EPYC)."]}}